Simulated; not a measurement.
{"material": "P-6m2 MoP(10-10) on P6₃/mmc Ti₂InN(0001)", "family": "joints between two conductors", "design": {"substrate": "Ti2InN", "film": "MoP", "fit": 1}, "method": "One abrupt interface between two stoichiometric slabs in vacuum, at 0 K, with the film strained to the substrate. Indices are on the axes of each space group's standard setting. Each crystal was relaxed beforehand in r²SCAN+rVV10 in VASP. The learned potential PET-MAD ranked its faces and endings, and with D3 chose the arrangement, and but for magnetic metals and some other magnets set the film's thinning and inner displacements and each slab's far face, which DFT holds as they are. r²SCAN+rVV10 in our DFT code (PAW, 480 eV, dipole correction) relaxed up to 6 Å on each side of the interface, and the same atoms of each slab alone, for up to three pairs of endings. The values are those of the pair with the highest work of separation less the cost of its two cuts, which is the potential's less what the bare slabs gain in DFT.", "check_against_measurements": {"summary": "The works were compared with published values for 30 pairs. The 6 pairs of solid elements, whose values rest on estimated surface energies, were 0.27 J/m² off (root mean square), but the 24 of a metal on a carbide, nitride or boride, mostly measured as liquid drops and then raised by 28% (the median by which the solid metals' calculated surface energies exceed their liquids' measured surface tensions), were 1.3 J/m² too high on average, and their differences hardly beat predicting none (1.15 against 1.26 J/m²). The work functions of 41 faces, nearly all of elements, were 0.31 eV off, and 0.11 eV too low on average. Works between other compounds, and the distance, are unchecked. About a fifth of the library was added after this comparison: most of its magnets, ordered alloys and semimetals, every crystal of over 24 atoms, and those with Pr, Nd or a noble gas.", "properties": {"work of separation": {"bar": "missed, with an error in a change of 1.18 J/m², against a bar of 0.45 and 1.44 for predicting no change", "least_change_taken_as_resolved": "1.45 J/m²"}, "contact potential": {"bar": "missed, with an error in a change of 0.41 eV, against a bar of 0.30 and 0.82 for predicting no change", "least_change_taken_as_resolved": "0.45 eV"}}}, "warnings": ["Nothing tests how far the two crystals would react in time, or whether this interface could be grown. Other faces, endings or oxygen contents can give very different values."], "substrate": {"formula": "Ti2InN", "space_group": "P6_3/mmc", "lattice_lengths_A": [3.065, 3.065, 13.999], "face": "(0001)", "cells_in_the_ending": 1, "outer_planes_before_relaxing": "Ti, N at 1.1 Å, Ti at 2.2 Å", "on_the_relaxed_bare_face": "each element's outermost atom lies at a depth of 0.0 Å for Ti, 1.1 Å for N and 4.6 Å for In", "bare_work_function_eV": 4.87}, "film": {"formula": "MoP", "space_group": "P-6m2", "lattice_lengths_A": [3.229, 3.229, 3.18], "face": "(10-10)", "cells_in_the_ending": 1, "outer_planes_before_relaxing": "P, Mo at 0.9 Å, P at 2.8 Å", "on_the_relaxed_bare_face": "each element's outermost atom lies at a depth of 0.0 Å for P and 1.1 Å for Mo", "note": "The lattice lengths are the unstrained crystal's, and the bare levels the strained film's.", "bare_work_function_eV": 5.39}, "fit": "5 cells of MoP(10-10) on 6 of Ti₂InN(0001), with [0001] along [11-20], in 48.8 Å² and 98 atoms; the film is strained by −1.4% and −3.6% in the plane and +2.0% along its normal", "values": {"work_of_separation_J_per_m2": 4.85, "shortest_distance_across_A": 2.3, "contact_potential_eV": 0.52}, "standard_errors": {}, "definitions": {"work_of_separation_J_per_m2": "The energy to part the interface into two relaxed slabs, with the film still strained.", "shortest_distance_across_A": "The shortest distance between an atom of the substrate and one of the film.", "contact_potential_eV": "The film's work function less the substrate's, on the bare faces that join."}, "search": ["the learned potential PET-MAD, with D3's dispersion, relaxed 32 placings of 2 pairs of endings, and has a work of separation of 5.32 J/m² for this one", "Ti₂InN ends, before relaxing and in one cell of its face, in Ti, N at 1.1 Å, Ti at 2.2 Å", "MoP ends, before relaxing and in one cell of its face, in P, Mo at 0.9 Å, P at 2.8 Å"], "other_endings": [], "bonding": "shortest distance across 2.30 Å (P–Ti, the film's atom first); contacts within 1.17 times their covalent radii and 0.7 Å of both atoms' shortest: P–Ti 24.6 per nm² at 2.30–3.00 Å, Mo–Ti 4.1 per nm² at 3.04–3.08 Å", "structure": {"cell_A": [[3.065, 0.0, 0.0], [0.0, 15.926, 0.0], [0.0, 0.0, 40.32]], "symbols": "In Ti N Ti In Ti N Ti In Ti N Ti In Ti N Ti In Ti N Ti In Ti N Ti In Ti N Ti In Ti N Ti In Ti N Ti In Ti N Ti In Ti N Ti In Ti N Ti Mo P Mo P Mo P Mo P Mo P Mo P Mo P Mo P Mo P Mo P Mo P Mo P Mo P Mo P Mo P Mo P Mo P Mo P Mo P Mo P Mo P Mo P Mo P Mo P Mo P", "substrate_atoms": 48, "positions_from_the_learned_potential_A": [[3.06, 1.76, 7.26], [1.53, 0.88, 9.72], [3.06, 15.92, 10.83], [3.06, 1.77, 11.93], [1.53, 0.88, 14.29], [3.06, 1.76, 16.55], [3.06, 0.04, 17.6], [1.53, 0.88, 18.8], [1.52, 4.41, 7.26], [3.06, 3.53, 9.72], [1.53, 2.65, 10.83], [1.53, 4.42, 11.93], [-0.0, 3.54, 14.29], [1.53, 4.46, 16.64], [1.53, 2.63, 17.63], [3.06, 3.4, 18.76], [3.06, 7.07, 7.26], [1.53, 6.19, 9.72], [3.06, 5.31, 10.83], [3.06, 7.07, 11.93], [1.53, 6.19, 14.29], [3.06, 7.07, 16.71], [3.06, 5.26, 17.79], [1.53, 6.14, 18.97], [1.52, 9.72, 7.26], [3.06, 8.84, 9.72], [1.53, 7.96, 10.83], [1.53, 9.73, 11.93], [3.06, 8.85, 14.29], [1.53, 9.72, 16.72], [1.53, 7.94, 17.84], [0.0, 8.86, 18.94], [3.06, 12.37, 7.26], [1.53, 11.5, 9.72], [3.06, 10.61, 10.83], [3.06, 12.38, 11.93], [1.53, 11.5, 14.29], [0.0, 12.39, 16.67], [0.0, 10.64, 17.76], [1.53, 11.55, 19.0], [1.52, 15.03, 7.26], [3.06, 14.15, 9.72], [1.53, 13.27, 10.83], [1.53, 15.04, 11.93], [3.06, 14.16, 14.29], [1.53, 15.02, 16.57], [1.53, 13.28, 17.76], [3.06, 14.28, 18.75], [1.53, 8.81, 33.06], [3.06, 10.4, 32.28], [1.53, 10.4, 30.37], [3.06, 12.0, 29.4], [1.53, 8.81, 27.52], [3.06, 10.4, 26.56], [1.53, 10.37, 24.7], [3.06, 11.99, 23.84], [1.53, 11.91, 22.02], [3.06, 10.46, 20.85], [1.53, 5.62, 33.06], [3.06, 7.21, 32.28], [1.53, 7.22, 30.37], [3.06, 8.81, 29.4], [1.53, 5.62, 27.52], [3.06, 7.22, 26.56], [1.53, 7.24, 24.7], [3.06, 8.81, 23.69], [1.53, 8.8, 21.83], [3.06, 7.16, 20.82], [1.53, 2.44, 33.06], [3.06, 4.03, 32.28], [1.53, 4.03, 30.37], [3.06, 5.63, 29.4], [1.53, 2.44, 27.52], [3.06, 4.03, 26.56], [1.53, 4.0, 24.69], [3.06, 5.62, 23.82], [1.53, 5.7, 22.0], [3.06, 4.23, 20.91], [1.53, 15.18, 33.06], [3.06, 0.84, 32.28], [1.53, 0.85, 30.37], [3.06, 2.44, 29.4], [1.53, 15.18, 27.52], [3.06, 0.85, 26.56], [1.53, 0.84, 24.63], [3.06, 2.43, 23.64], [1.53, 2.47, 21.76], [3.06, 0.84, 20.74], [1.53, 11.99, 33.06], [3.06, 13.58, 32.28], [1.53, 13.59, 30.37], [3.06, 15.18, 29.4], [1.53, 11.99, 27.52], [3.06, 13.59, 26.56], [1.53, 13.61, 24.68], [3.06, 15.18, 23.62], [1.53, 15.12, 21.73], [3.06, 13.34, 20.87]], "relaxed_positions_A": [[3.06, 1.76, 7.26], [1.53, 0.88, 9.72], [3.06, 15.92, 10.83], [3.06, 1.77, 11.93], [1.53, 0.88, 14.29], [3.06, 1.78, 16.59], [3.06, 0.04, 17.63], [1.53, 0.89, 18.84], [1.52, 4.41, 7.26], [3.06, 3.53, 9.72], [1.53, 2.65, 10.83], [1.53, 4.42, 11.93], [0.0, 3.54, 14.29], [1.53, 4.45, 16.67], [1.53, 2.64, 17.69], [3.06, 3.41, 18.83], [3.06, 7.07, 7.26], [1.53, 6.19, 9.72], [3.06, 5.31, 10.83], [3.06, 7.07, 11.93], [1.53, 6.19, 14.29], [3.06, 7.08, 16.72], [3.06, 5.28, 17.8], [1.53, 6.15, 19.01], [1.52, 9.72, 7.26], [3.06, 8.84, 9.72], [1.53, 7.96, 10.83], [1.53, 9.73, 11.93], [3.06, 8.85, 14.29], [1.53, 9.74, 16.75], [1.53, 7.93, 17.86], [-0.0, 8.86, 18.98], [3.06, 12.37, 7.26], [1.53, 11.5, 9.72], [3.06, 10.61, 10.83], [3.06, 12.38, 11.93], [1.53, 11.5, 14.29], [-0.0, 12.39, 16.68], [-0.0, 10.66, 17.79], [1.53, 11.54, 19.06], [1.52, 15.03, 7.26], [3.06, 14.15, 9.72], [1.53, 13.27, 10.83], [1.53, 15.04, 11.93], [3.06, 14.16, 14.29], [1.53, 15.03, 16.61], [1.53, 13.27, 17.8], [3.06, 14.26, 18.79], [1.53, 8.81, 33.14], [3.06, 10.4, 32.37], [1.53, 10.4, 30.46], [3.06, 12.0, 29.49], [1.53, 8.81, 27.61], [3.06, 10.4, 26.65], [1.53, 10.38, 24.78], [3.06, 12.0, 23.92], [1.53, 11.92, 22.07], [3.06, 10.48, 20.9], [1.53, 5.62, 33.14], [3.06, 7.22, 32.37], [1.53, 7.22, 30.46], [3.06, 8.81, 29.49], [1.53, 5.63, 27.61], [3.06, 7.22, 26.65], [1.53, 7.25, 24.78], [3.06, 8.81, 23.74], [1.53, 8.81, 21.85], [3.06, 7.15, 20.85], [1.53, 2.44, 33.14], [3.06, 4.03, 32.37], [1.53, 4.03, 30.46], [3.06, 5.63, 29.49], [1.53, 2.44, 27.61], [3.06, 4.03, 26.65], [1.53, 4.0, 24.76], [3.06, 5.62, 23.9], [1.53, 5.72, 22.06], [3.06, 4.23, 20.98], [1.53, 15.18, 33.14], [3.06, 0.85, 32.37], [1.53, 0.85, 30.46], [3.06, 2.44, 29.49], [1.53, 15.18, 27.61], [3.06, 0.85, 26.65], [1.53, 0.84, 24.71], [3.06, 2.42, 23.71], [1.53, 2.48, 21.82], [3.06, 0.88, 20.77], [1.53, 12.0, 33.14], [3.06, 13.59, 32.37], [1.53, 13.59, 30.46], [3.06, 15.18, 29.49], [1.53, 12.0, 27.61], [3.06, 13.59, 26.65], [1.53, 13.63, 24.75], [3.06, 15.19, 23.65], [1.53, 15.14, 21.73], [3.06, 13.34, 20.92]], "largest_force_eV_per_A": 0.023}, "run_times": ["structure search with the learned potential PET-MAD and D3 (98 atoms): 125 s on 16 vCPUs (AMD EPYC).", "r²SCAN+rVV10 relaxation of a slab in our DFT code, 3 runs (48 to 98 atoms): 67 to 291 s each on 16 vCPUs (Intel Xeon).", "r²SCAN+rVV10 single point of a slab in our DFT code, 3 runs (48 to 98 atoms): 16 to 142 s each on 16 vCPUs (AMD EPYC, Intel Xeon)."]}